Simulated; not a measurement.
{"formula": "MgHg2CdS4", "space_group": "I-42m", "property": "effective masses", "method": {"name": "r²SCAN+rVV10 without spin–orbit coupling or phonons, as the bare bands' conductivity masses, averaged over each edge's carriers at 300 K", "program": "The DFT code and BoltzTraP2 26.3.1", "known_error": "In our tests against HSE06 with spin–orbit coupling, r²SCAN's mean masses were 8% off for the electrons of 12 semiconductors and 13% off for the holes of nine, which were mostly too light."}, "notes": ["A carrier's mass is the harmonic mean over directions.", "The distance to the next band is the least at one k-point, among the states within 0.1 eV of the edge.", "Spin–orbit coupling splits a degenerate valence top, and can make the holes' density-of-states mass lighter.", "The remaining notes are on the crystal's structure and ground state.", "Without spin–orbit coupling, a narrow gap in r²SCAN+rVV10 of a compound of Sb, Te, Hg or Tl can be too wide as well as too narrow."], "values": {"electron_mass_mₑ": 0.15, "electron_masses_by_direction_mₑ": {"in the ab plane": 0.15, "along c": 0.16}, "electron_density_of_states_mass_mₑ": 0.14, "effective_density_of_conduction_states_at_300_K_per_cm3": 1.4e+18, "conduction_bottom_at": "Γ", "distance_to_the_next_conduction_band_eV": 2.73, "hole_mass_mₑ": 0.88, "hole_masses_by_direction_mₑ": {"in the ab plane": 0.83, "along c": 1.0}, "hole_density_of_states_mass_mₑ": 1.7, "effective_density_of_valence_states_at_300_K_per_cm3": 5.3e+19, "valence_top_at": "Γ", "distance_to_the_next_valence_band_eV": 0.0}, "structure": {"cell": {"a": 5.838, "c": 11.557}, "sites": [["Mg", "2a", 0, 0, 0], ["Hg", "4d", 0, 0.5, 0.25], ["Cd", "2b", 0, 0, 0.5], ["S", "8i", 0.2431, 0.2431, 0.12]], "relaxed_in": "r²SCAN+rVV10", "starting_structure": "a calculated one from the Alexandria database"}, "ground_state": {"method": "r²SCAN+rVV10", "program": "dft", "energy_above_hull_meV_per_atom": 42, "magnetic_order": "none"}, "notes_on_the_results": {"notes": ["Two bands meet at the valence top."]}, "run_times": {"this_property": ["r²SCAN+rVV10 single point with band energies (8 atoms, 75 k-points, bands at 30 k-points): 12 s on 4 vCPUs (AMD EPYC).", "r²SCAN+rVV10 single point with band energies, 5 runs (8 atoms, 75 k-points): from 7 s (bands at 135 k-points) to 29 s (bands at 320 k-points) on 16 vCPUs, summing to 76 s.", "BoltzTraP2, band interpolation and Boltzmann transport (8 atoms, 4 bands, 606 irreducible k-points): 15 s on 4 vCPUs (AMD EPYC).", "Together these used 22 vCPU-minutes."]}}